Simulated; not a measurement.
{"formula": "AgRuF7", "space_group": "P2_1/c", "property": "refractive index and optical absorption", "method": {"name": "r²SCAN+rVV10 by independent particles, moved to HSE06's gap, without excitons, local fields, phonons or spin–orbit coupling", "program": "dft", "known_error": "We have no test on magnets, and in our tests on 54 other crystals with direct gaps over 1.2 eV, it missed the refractive index measured below the gap by 3% on average."}, "notes": ["The onsets share the error of HSE06's gap. In our one test on a magnet of a 4d or 5d metal HSE06's gap was about 2 eV wider than the measured one, and in 44 magnetic insulators of 3d metals it missed by 0.7 eV on average.", "Coordinates of k are in the reciprocal axes of the conventional cell.", "The remaining notes are on the crystal's structure and ground state.", "A non-collinear magnetic order, of which none was calculated, may be lower.", "Without a U, the gap in r²SCAN+rVV10 of a compound with moments on an open d shell can be several times too narrow.", "r²SCAN+rVV10 can choose the wrong magnetic order, or give one to a crystal that really has none."], "caution": "Some of these results are doubtful; see the notes after them.", "structure": {"cell": {"a": 8.362, "b": 5.349, "c": 11.865, "beta": 112.99}, "sites": [["Ag", "4e", 0.1552, 0.1882, 0.2215], ["Ru", "4e", 0.2868, 0.6943, 0.0563], ["F", "4e", 0.0251, 0.6212, 0.7349], ["F", "4e", 0.0486, 0.7438, 0.4973], ["F", "4e", 0.2741, 0.5267, 0.1957], ["F", "4e", 0.2443, 0.1023, 0.4713], ["F", "4e", 0.3238, -0.0036, 0.1491], ["F", "4e", 0.3053, 0.6311, 0.4294], ["F", "4e", 0.4761, 0.1359, 0.3781]], "relaxed_in": "r²SCAN+rVV10", "starting_structure": "a measured one from the Crystallography Open Database"}, "values": {"refractive_index_at_long_wavelengths": 2.0, "electronic_permittivity": 3.98, "refractive_index_at_589_nm": 2.22, "refractive_index_at_589_nm_by_polarisation": {"at 42° from c": 1.81, "at 19° from a": 2.24, "along b": 2.56}, "birefringence_at_long_wavelengths": 0.408, "birefringence_at_589_nm": 0.747, "abbe_number": null, "onset_of_direct_absorption_at_1_per_μm_eV": 2.67, "onset_above_band_gap_eV": 0.0, "onset_of_direct_absorption_at_10_per_μm_eV": 2.67, "direct_absorption_at_589_nm_per_μm": 0, "efficiency_of_an_ideal_solar_cell_0.5_μm_thick_by_direct_absorption_percent": 9.4}, "ground_state": {"method": "r²SCAN+rVV10", "program": "dft", "energy_above_hull_meV_per_atom": 0, "magnetic_order": "antiferromagnetic"}, "notes_on_the_results": {"notes": ["Every transition is moved up by 1.82 eV, which makes the least direct gap 2.67 eV, as in HSE06. That is also its band gap.", "The transition across r²SCAN+rVV10's least direct gap, at the zone-boundary point k = (0, 0.5, 0), is weak: its Kane energy 2|p|²/m is 0.28 eV, as a mean over polarisations. That is summed over the 2 transitions within about 0.03 eV of the lowest. No transition at that point up to 3.0 eV higher has a mean Kane energy of 1 eV. But absorption is strong just above that gap, so the transition across the least direct gap doesn't describe the edge.", "Some polarisation reaches 1 per μm at 2.67 eV, and at 3.07 eV all of them do, a spread of 0.41 eV. The first polarisation lies along b and the last at 48° from c, 90° apart.", "Up to 10 eV, the mean ε₂, smoothed, has 5 peaks, of which the lowest in energy and the most prominent are 4.7 at 2.8 eV, 3.6 at 3.4 eV, 3.3 at 4.3 eV and 4.1 at 6.2 eV.", "The mean index rises by 0.4813 from 656 to 486 nm, for an Abbe number of 2.5, which doesn't count, since the crystal absorbs at or near those wavelengths.", "Sunlight (AM1.5G) offers 4.3 mA/cm² above the band gap of 2.67 eV, of which a film 500 nm thick on a mirror, with no reflection at its front, absorbs 4.3. With only the radiative loss of a perfect absorber with that gap, a film's efficiency would be 9.4%. That is as uncertain as the absorption near the edge.", "The shift exceeds the gap that it corrects, so the strength of the absorption near the edge is uncertain. Where that absorption is strong, the index is uncertain too, even at long wavelengths. In a magnet one shift for all transitions is crude, and those within an ion's own shell, which colour many such crystals, are missing. Local fields would lower the index and the absorption most for light polarised perpendicular to its layers. In our tests on four layered semiconductors, that index less the one within the layers was 0.2 to 0.6 too high, so a large birefringence may be half the real one, and a small one many times too small or of the wrong sign.", "The remaining notes are on the crystal's structure and ground state.", "Its volume ends 6% smaller than in the measured structure from which it began. The calculation leaves out thermal and zero-point expansion.", "The ground state leaves out spin–orbit coupling, which is strong on Ru, and can change or remove the moments, and with them the order and any gap."]}, "run_times": {"this_property": ["HSE06 single point with band energies (36 atoms, 18 k-points, bands at 7 k-points, spin-polarised): 2.6 min on 32 vCPUs (AMD EPYC).", "r²SCAN+rVV10 single point with independent-particle optics, 2 runs (36 atoms, 96 k-points, spin-polarised): 3.7 min (1 k-point for the optics, 66 empty bands) and 58 min (126 empty bands) on 16 vCPUs (AMD EPYC).", "Together these used 18 vCPU-hours."]}}